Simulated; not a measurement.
{"material": "KTaO₃/NaTa₀.₇₅Sb₀.₂₅O₃ on SrTiO₃(001)", "family": "junctions of perovskite oxides", "design": {"substrate": "SrTiO3", "face": "001", "first": "KTaO3", "second": "NaTa0.75Sb0.25O3"}, "junction": "KTaO₃/NaTa₀.₇₅Sb₀.₂₅O₃ on SrTiO₃(001)", "structure": "perovskite", "substrate": "SrTiO₃", "face": "(001)", "method": {"program": "dft", "version": "0.2.0 for most permittivities and relaxations of superlattices", "settings": "PAW at 520 eV. Each layer is relaxed in r²SCAN as a strained bulk crystal. Its band edges are those of a dielectric-dependent hybrid, which is PBE0 with its share of exact exchange set once to the inverse of the layer's electronic permittivity in r²SCAN. r²SCAN adds the shifts from a finer k-mesh and from spin–orbit coupling. The potentials at the atoms of an r²SCAN superlattice line up the two layers, whose middles are held while the interfaces relax, and the barriers are the mean of its two interfaces'."}, "check_against_measurements": {"summary": "The barrier for holes was compared with five measured junctions (Schafranek et al., 2011; Treske et al., 2015; Baniecki et al., 2017; Kim et al., 2019; Hoffmann et al., 2026), which are too few for a verdict. Two of the five are photoemission values that their authors think 0.3 and 0.4 eV too small, and two more junctions were left out since laboratories disagree. Its mean error was 0.58 eV in a value, more than the measured values' mean size of 0.34 eV, and 0.43 eV in a change between two junctions, which beats predicting no change (0.73 eV) only through one of the five. Two barriers calculated as 1.1 eV were measured as 0.16 and 0.30 eV, and one calculated as −0.54 eV as 0.15 eV. HSE06, which hadn't been chosen beforehand, did better on the same five, with 0.37 eV in a value and 0.16 eV in a change. The barrier for electrons did worse than predicting no change, with a mean error of 1.2 eV on six junctions, whose values were derived from valence offsets and gaps, or from tunnelling fits that their authors call underestimates (Kim et al., 2017 and 2019; Cho et al., 2021). Alloys and the gaps are unchecked.", "properties": {"barrier for holes": {"bar": "missed, with too few cases, an error in a change of 0.43 eV, against a bar of 0.35 and 0.73 for predicting no change, and an error in a value of 0.58 eV, against a bar of 0.17", "least_change_taken_as_resolved": "0.75 eV"}}, "failed": {"barrier for electrons": "an error in a change of 0.83 eV, against a bar of 0.13 and 0.27 for predicting no change"}}, "warnings": "An alloy is one small ordered cell, the interfaces are undoped, and the atoms don't vibrate. Whether a layer could be grown, or would relax its strain, separate or take another structure, is untested. Each bulk layer keeps a centre of inversion, so a ferroelectric is calculated unpolarised. The superlattice's free planes can polarise. In five junctions with a titanate, barring their moves in the plane changed the r²SCAN line-up by up to 0.05 eV. Relaxed in the DFT code's r²SCAN, eleven alloys' lattice constants lay from 0.1% below to 0.8% above the interpolated ones, so an alloy's strains can be out by that much. Two B cations in equal amounts are in rock-salt order, whose gap may be far from a random alloy's. The layers share an AO plane at one interface and a BO₂ plane at the other, and the barriers are the mean of the two. Those planes leave no charge even where the cations' valences differ, so any electron gas is left out.", "definitions": "The barrier for electrons is the second layer's conduction edge less the first's, and that for holes is the first's valence edge less the second's. Of the four methods, the last is the result, and the only one that the check against measurements speaks of. The substrate only sets the lattice in the plane. Strain is positive under tension, against a lattice that in an alloy is interpolated linearly between calculated ones.", "barriers_from_the_first_layer_into_the_second_eV": {"r²SCAN": {"electrons": 0.433, "holes": 0.101}, "HSE06": {"electrons": 0.451, "holes": 0.116}, "dielectric-dependent hybrid": {"electrons": 0.515, "holes": 0.251}, "that hybrid with spin–orbit coupling": {"electrons": 0.62, "holes": 0.256}}, "calculated_alignment": "straddling (type I)", "layers": [{"material": "KTaO₃", "is_an_ordered_model_of_an_alloy": false, "strains_along_the_cell_vectors_in_the_plane_percent": [-2.11, -2.11], "principal_strains_in_the_plane_percent": [-2.11, -2.11], "strain_along_the_growth_percent": 0.8, "mean_bonds_A": {"Ta–O": 1.972}, "mean_B_O_B_angles_degrees": {"in the plane": 179.8, "across the plane": 180.0}, "electronic_permittivity_r2scan": 4.86, "share_of_exact_exchange": 0.206, "orbitals_of_the_edges_r2scan": {"valence": {"O 2p": 0.999}, "conduction": {"Ta 5d": 1.0}}, "gap_eV": {"r²SCAN": 2.68, "HSE06": 3.64, "dielectric-dependent hybrid": 3.999, "that hybrid with spin–orbit coupling": 3.854}, "structure_before_relaxing_A": {"symbols": ["O", "O", "O", "O", "O", "O", "O", "O", "O", "O", "O", "O", "Ta", "Ta", "Ta", "Ta", "K", "K", "K", "K"], "cell": [[5.524, 0.0, 0.0], [0.0, 5.524, 0.0], [0.0, 0.0, 8.082705]], "positions": [[1.2429, 1.5191, -0.202078], [4.0049, 1.2429, 0.202078], [1.5191, 4.2811, -0.202078], [4.2811, 4.0049, 0.202078], [0.276186, 0.0, 2.020676], [2.485814, 2.762, 2.020676], [1.2429, 1.5191, 4.24343], [4.0049, 1.2429, 3.839274], [1.5191, 4.2811, 4.24343], [4.2811, 4.0049, 3.839274], [-0.276186, 0.0, 6.062029], [3.038186, 2.762, 6.062029], [0.0, 0.0, 0.0], [2.762, 2.762, 0.0], [0.0, 0.0, 4.041352], [2.762, 2.762, 4.041352], [2.762, 0.0, 2.020676], [0.0, 2.762, 2.020676], [2.762, 0.0, 6.062029], [0.0, 2.762, 6.062029]]}, "structure_after_relaxing_A": {"symbols": ["O", "O", "O", "O", "O", "O", "O", "O", "O", "O", "O", "O", "Ta", "Ta", "Ta", "Ta", "K", "K", "K", "K"], "cell": [[5.524, 0.0, 0.0], [0.0, 5.524, 0.0], [0.0, 0.0, 8.043456]], "positions": [[1.378832, 1.383162, 8.042561], [4.140832, 1.378838, 0.000896], [1.383168, 4.145162, 8.042561], [4.145168, 4.140838, 0.000896], [0.00083, 0.000186, 2.010864], [2.76117, 2.762186, 2.010864], [1.378832, 1.383162, 4.022624], [4.140832, 1.378838, 4.020832], [1.383168, 4.145162, 4.022624], [4.145168, 4.140838, 4.020832], [5.52317, -0.000186, 6.032592], [2.76283, 2.761814, 6.032592], [0.0, 0.0, -0.0], [2.762, 2.762, -0.0], [0.0, 0.0, 4.021728], [2.762, 2.762, 4.021728], [2.761977, -3e-06, 2.010864], [2.3e-05, 2.761997, 2.010864], [2.762023, 3e-06, 6.032592], [-2.3e-05, 2.762003, 6.032592]]}}, {"material": "NaTa₀.₇₅Sb₀.₂₅O₃", "is_an_ordered_model_of_an_alloy": true, "strains_along_the_cell_vectors_in_the_plane_percent": [0.91, 0.91], "principal_strains_in_the_plane_percent": [0.91, 0.91], "strain_along_the_growth_percent": -0.14, "mean_bonds_A": {"Ta–O": 1.983, "Sb–O": 1.982}, "mean_B_O_B_angles_degrees": {"in the plane": 158.6, "across the plane": 156.6}, "electronic_permittivity_r2scan": 4.39, "share_of_exact_exchange": 0.228, "orbitals_of_the_edges_r2scan": {"valence": {"O 2p": 0.993}, "conduction": {"O 2p": 0.011, "Ta 5d": 0.982}}, "gap_eV": {"r²SCAN": 3.214, "HSE06": 4.207, "dielectric-dependent hybrid": 4.764, "that hybrid with spin–orbit coupling": 4.73}, "structure_before_relaxing_A": {"symbols": ["O", "O", "O", "O", "O", "O", "O", "O", "O", "O", "O", "O", "Ta", "Ta", "Ta", "Sb", "Na", "Na", "Na", "Na"], "cell": [[5.524, 0.0, 0.0], [0.0, 5.524, 0.0], [0.0, 0.0, 7.699878]], "positions": [[1.2429, 1.5191, -0.192482], [4.0049, 1.2429, 0.192482], [1.5191, 4.2811, -0.192482], [4.2811, 4.0049, 0.192482], [0.276221, 0.0, 1.924969], [2.485779, 2.762, 1.924969], [1.2429, 1.5191, 4.042421], [4.0049, 1.2429, 3.657457], [1.5191, 4.2811, 4.042421], [4.2811, 4.0049, 3.657457], [-0.276221, 0.0, 5.774908], [3.038221, 2.762, 5.774908], [0.0, 0.0, 0.0], [2.762, 2.762, 0.0], [0.0, 0.0, 3.849939], [2.762, 2.762, 3.849939], [2.762, 0.0, 1.924969], [0.0, 2.762, 1.924969], [2.762, 0.0, 5.774908], [0.0, 2.762, 5.774908]]}, "structure_after_relaxing_A": {"symbols": ["O", "O", "O", "O", "O", "O", "O", "O", "O", "O", "O", "O", "Ta", "Ta", "Ta", "Sb", "Na", "Na", "Na", "Na"], "cell": [[5.524, 0.0, 0.0], [0.0, 5.524, 0.0], [0.00014, 0.006231, 7.730899]], "positions": [[1.208518, 1.559191, 7.4636], [3.970391, 1.211396, 0.273773], [1.553749, 4.318835, 7.457126], [4.315622, 3.97104, 0.267299], [0.383727, 0.06055, 1.933471], [2.357522, 2.836847, 1.936416], [1.214276, 1.550602, 4.155983], [3.974577, 1.219983, 3.571804], [1.549563, 4.310247, 4.159095], [4.309864, 3.979628, 3.574917], [5.140413, -0.054319, 5.797428], [3.166618, 2.693384, 5.794483], [0.0, -0.0, -0.0], [2.762, 2.762, 0.0], [7e-05, 0.003115, 3.86545], [2.76207, 2.765115, 3.86545], [2.787997, -0.119628, 1.931671], [-0.031204, 2.644202, 1.929929], [2.736143, 0.125859, 5.799229], [0.031344, 2.886029, 5.80097]]}}], "superlattice": {"thicknesses_A": {"KTaO₃": 22.1, "NaTa₀.₇₅Sb₀.₂₅O₃": 25.1}, "atoms_held": [1, 3, 6, 8, 11, 14, 17, 20, 23, 26, 29, 31, 34, 36, 39, 42, 45, 48, 51, 53, 56, 59, 63, 66, 70, 73, 76, 79, 82, 85, 89, 92, 95, 98, 102, 105, 108, 111, 115, 118], "structure_before_relaxing_A": {"symbols": ["O", "O", "O", "O", "O", "O", "O", "O", "O", "O", "O", "O", "O", "O", "O", "O", "O", "O", "O", "O", "O", "O", "O", "O", "O", "O", "O", "O", "O", "O", "O", "O", "O", "Ta", "Ta", "Ta", "Ta", "Ta", "Ta", "Ta", "Ta", "Ta", "Ta", "Ta", "K", "K", "K", "K", "K", "K", "K", "K", "K", "K", "K", "O", "O", "O", "O", "O", "O", "O", "O", "O", "O", "O", "O", "O", "O", "O", "O", "O", "O", "O", "O", "O", "O", "O", "O", "O", "O", "O", "O", "O", "O", "O", "O", "O", "O", "O", "O", "O", "O", "O", "Ta", "Ta", "Ta", "Ta", "Ta", "Ta", "Ta", "Ta", "Ta", "Ta", "Sb", "Sb", "Sb", "Na", "Na", "Na", "Na", "Na", "Na", "Na", "Na", "Na", "Na", "Na", "Na", "Na"], "cell": [[5.524, 0.0, 0.0], [0.0, 5.524, 0.0], [0.000455, 0.020251, 47.244926]], "positions": [[1.379287, 1.403413, 47.244031], [1.378832, 1.383162, 8.042561], [1.378832, 1.383162, 16.086017], [4.140832, 1.378838, 8.044352], [4.140832, 1.378838, 16.087808], [1.383623, 4.165413, 47.244031], [1.383168, 4.145162, 8.042561], [1.383168, 4.145162, 16.086017], [4.145168, 4.140838, 8.044352], [4.145168, 4.140838, 16.087808], [0.00083, 5.524186, 2.010864], [0.00083, 5.524186, 10.05432], [0.00083, 5.524186, 18.097776], [2.76117, 2.762186, 2.010864], [2.76117, 2.762186, 10.05432], [2.76117, 2.762186, 18.097776], [1.378832, 1.383162, 4.022624], [1.378832, 1.383162, 12.06608], [1.378832, 1.383162, 20.109536], [4.140832, 1.378838, 4.020832], [4.140832, 1.378838, 12.064288], [4.140832, 1.378838, 20.107744], [1.383168, 4.145162, 4.022624], [1.383168, 4.145162, 12.06608], [1.383168, 4.145162, 20.109536], [4.145168, 4.140838, 4.020832], [4.145168, 4.140838, 12.064288], [4.145168, 4.140838, 20.107744], [5.52317, 5.523814, 6.032592], [5.52317, 5.523814, 14.076048], [2.76283, 2.761814, 6.032592], [2.76283, 2.761814, 14.076048], [2.76283, 2.761814, 22.119504], [0.0, 0.0, -0.0], [5.524, 5.524, 8.043456], [5.524, 5.524, 16.086912], [2.762, 2.762, 8.043456], [2.762, 2.762, 16.086912], [5.524, 5.524, 4.021728], [5.524, 5.524, 12.065184], [5.524, 5.524, 20.10864], [2.762, 2.762, 4.021728], [2.762, 2.762, 12.065184], [2.762, 2.762, 20.10864], [2.761977, 5.523997, 2.010864], [2.761977, 5.523997, 10.05432], [2.761977, 5.523997, 18.097776], [2.3e-05, 2.761997, 2.010864], [5.524023, 2.761997, 10.05432], [5.524023, 2.761997, 18.097776], [2.762023, 5.524003, 6.032592], [2.762023, 5.524003, 14.076048], [5.523977, 2.762003, 6.032592], [5.523977, 2.762003, 14.076048], [5.523977, 2.762003, 22.119504], [1.208413, 1.554518, 23.78493], [1.208553, 1.560749, 31.515829], [1.208693, 1.56698, 39.246728], [3.970426, 1.212954, 24.326002], [3.970566, 1.219185, 32.056901], [3.970706, 1.225416, 39.7878], [3.970391, 1.211396, 0.273773], [1.553644, 4.314162, 23.778456], [1.553784, 4.320393, 31.509355], [1.553924, 4.326624, 39.240254], [4.315657, 3.972598, 24.319528], [4.315797, 3.978829, 32.050427], [4.315937, 3.98506, 39.781326], [4.315622, 3.97104, 0.267299], [0.383762, 0.062108, 25.9857], [0.383902, 0.068339, 33.716599], [0.384042, 0.07457, 41.447498], [2.357557, 2.838405, 25.988645], [2.357697, 2.844636, 33.719544], [2.357837, 2.850867, 41.450443], [1.214311, 1.55216, 28.208212], [1.214451, 1.558391, 35.939111], [1.214591, 1.564622, 43.67001], [3.974612, 1.221541, 27.624033], [3.974752, 1.227772, 35.354932], [3.974892, 1.234003, 43.085831], [1.549598, 4.311805, 28.211324], [1.549738, 4.318036, 35.942223], [1.549878, 4.324267, 43.673122], [4.309899, 3.981186, 27.627146], [4.310039, 3.987417, 35.358045], [4.310179, 3.993648, 43.088944], [5.140308, 5.465008, 22.118758], [5.140448, 5.471239, 29.849657], [5.140588, 5.47747, 37.580556], [5.140728, 5.483701, 45.311455], [3.166653, 2.694942, 29.846712], [3.166793, 2.701173, 37.577611], [3.166933, 2.707404, 45.30851], [5.524035, 5.525558, 24.052229], [5.524175, 5.531789, 31.783128], [5.524315, 5.53802, 39.514027], [2.762035, 2.763558, 24.052229], [2.762175, 2.769789, 31.783128], [2.762315, 2.77602, 39.514027], [2.762, 2.762, -0.0], [5.524105, 5.528673, 27.917679], [5.524245, 5.534904, 35.648578], [5.524385, 5.541135, 43.379477], [2.762105, 2.766673, 27.917679], [2.762245, 2.772904, 35.648578], [2.762385, 2.779135, 43.379477], [2.788032, 5.40593, 25.9839], [2.788172, 5.412161, 33.714799], [2.788312, 5.418392, 41.445698], [5.492831, 2.64576, 25.982158], [5.492971, 2.651991, 33.713057], [5.493111, 2.658222, 41.443956], [2.736038, 0.121186, 22.120559], [2.736178, 0.127417, 29.851458], [2.736318, 0.133648, 37.582357], [2.736458, 0.139879, 45.313256], [0.031379, 2.887587, 29.853199], [0.031519, 2.893818, 37.584098], [0.031659, 2.900049, 45.314997]]}, "structure_after_relaxing_A": {"symbols": ["O", "O", "O", "O", "O", "O", "O", "O", "O", "O", "O", "O", "O", "O", "O", "O", "O", "O", "O", "O", "O", "O", "O", "O", "O", "O", "O", "O", "O", "O", "O", "O", "O", "Ta", "Ta", "Ta", "Ta", "Ta", "Ta", "Ta", "Ta", "Ta", "Ta", "Ta", "K", "K", "K", "K", "K", "K", "K", "K", "K", "K", "K", "O", "O", "O", "O", "O", "O", "O", "O", "O", "O", "O", "O", "O", "O", "O", "O", "O", "O", "O", "O", "O", "O", "O", "O", "O", "O", "O", "O", "O", "O", "O", "O", "O", "O", "O", "O", "O", "O", "O", "Ta", "Ta", "Ta", "Ta", "Ta", "Ta", "Ta", "Ta", "Ta", "Ta", "Sb", "Sb", "Sb", "Na", "Na", "Na", "Na", "Na", "Na", "Na", "Na", "Na", "Na", "Na", "Na", "Na"], "cell": [[5.524, 0.0, 0.0], [0.0, 5.524, 0.0], [0.000455, 0.020251, 47.244926]], "positions": [[1.275188, 1.505072, 47.109221], [1.378832, 1.383162, 8.042561], [1.380037, 1.381418, 16.071335], [4.140832, 1.378838, 8.044352], [4.142396, 1.382104, 16.096376], [1.486295, 4.266617, 47.102662], [1.383168, 4.145162, 8.042561], [1.379665, 4.143083, 16.066112], [4.145168, 4.140838, 8.044352], [4.14151, 4.143725, 16.092267], [0.076613, 5.520557, 2.02906], [0.00083, 5.524186, 10.05432], [0.036438, 5.516442, 18.085413], [2.681991, 2.763495, 2.015796], [2.76117, 2.762186, 10.05432], [2.71955, 2.769052, 18.087103], [1.38534, 1.371927, 4.059495], [1.378832, 1.383162, 12.06608], [1.399711, 1.36555, 20.156884], [4.145403, 1.381101, 4.002555], [4.140832, 1.378838, 12.064288], [4.148537, 1.385785, 20.020582], [1.375218, 4.13309, 4.061321], [1.383168, 4.145162, 12.06608], [1.40011, 4.160548, 20.178023], [4.137253, 4.142176, 4.004251], [4.145168, 4.140838, 12.064288], [4.148099, 4.140899, 20.0494], [5.510127, 5.522422, 6.038766], [5.52317, 5.523814, 14.076048], [2.774738, 2.759637, 6.036233], [2.76283, 2.761814, 14.076048], [2.88686, 2.709446, 22.08052], [-0.017891, 0.014435, 0.0167], [5.524, 5.524, 8.043456], [5.526049, 5.524391, 16.08008], [2.762, 2.762, 8.043456], [2.758618, 2.763372, 16.080395], [5.526878, 5.518067, 4.028799], [5.524, 5.524, 12.065184], [5.515145, 5.535163, 20.090815], [2.755484, 2.756408, 4.029418], [2.762, 2.762, 12.065184], [2.76771, 2.770452, 20.09195], [2.761375, 5.510713, 2.035144], [2.761977, 5.523997, 10.05432], [2.762852, 5.527065, 18.087728], [-0.003229, 2.74836, 2.035079], [5.524023, 2.761997, 10.05432], [5.522003, 2.765136, 18.084279], [2.762196, 5.521303, 6.038035], [2.762023, 5.524003, 14.076048], [5.522249, 2.759219, 6.038046], [5.523977, 2.762003, 14.076048], [5.53327, 2.784758, 22.053748], [1.239787, 1.553586, 23.958093], [1.208553, 1.560749, 31.515829], [1.206025, 1.57138, 39.246363], [4.007668, 1.238604, 24.234284], [3.970566, 1.219185, 32.056901], [3.964996, 1.222128, 39.782702], [4.031664, 1.269865, 0.132032], [1.611447, 4.362398, 23.82923], [1.553784, 4.320393, 31.509355], [1.55696, 4.331374, 39.239032], [4.339046, 3.981627, 24.241444], [4.315797, 3.978829, 32.050427], [4.322181, 3.981329, 39.775918], [4.253369, 4.031111, 0.126938], [0.33642, 0.016997, 25.992708], [0.383902, 0.068339, 33.716599], [0.372136, 0.081174, 41.442489], [2.421592, 2.876579, 26.004375], [2.357697, 2.844636, 33.719544], [2.369571, 2.859012, 41.443279], [1.211875, 1.562698, 28.181563], [1.214451, 1.558391, 35.939111], [1.178431, 1.606231, 43.633324], [3.968468, 1.20831, 27.630967], [3.974752, 1.227772, 35.354932], [3.950211, 1.223111, 43.11352], [1.568304, 4.324172, 28.222876], [1.549738, 4.318036, 35.942223], [1.572886, 4.362286, 43.638148], [4.33966, 3.959794, 27.671205], [4.310039, 3.987417, 35.358045], [4.322505, 3.987406, 43.118823], [5.343316, 5.54352, 22.073075], [5.14194, 5.481866, 29.855553], [5.140588, 5.47747, 37.580556], [5.23165, 5.506792, 45.317042], [3.166603, 2.681302, 29.853917], [3.166793, 2.701173, 37.577611], [3.076886, 2.728919, 45.302567], [5.557378, 5.505592, 24.051699], [5.524175, 5.531789, 31.783128], [5.522751, 5.541401, 39.509918], [2.75968, 2.755154, 24.060558], [2.762175, 2.769789, 31.783128], [2.76388, 2.779572, 39.509349], [2.776568, 2.776162, 0.011285], [5.526009, 5.526249, 27.92768], [5.524245, 5.534904, 35.648578], [5.529953, 5.548629, 43.373102], [2.774202, 2.771096, 27.929799], [2.762245, 2.772904, 35.648578], [2.751605, 2.786624, 43.370913], [2.781425, 5.426459, 25.960398], [2.788172, 5.412161, 33.714799], [2.782165, 5.423678, 41.446292], [5.519566, 2.65389, 25.99141], [5.492971, 2.651991, 33.713057], [5.496209, 2.662873, 41.447271], [2.789419, 0.050607, 22.051649], [2.741781, 0.133878, 29.857873], [2.736318, 0.133648, 37.582357], [2.761479, 0.115655, 45.332282], [0.032995, 2.885968, 29.84985], [0.031519, 2.893818, 37.584098], [-0.000603, 2.873958, 45.334876]]}}, "run_times": ["r²SCAN relaxation of a strained layer in the DFT code, 4 runs (20 atoms): 23 to 95 s each on 16 vCPUs (AMD EPYC, Intel Xeon).", "r²SCAN bands and permittivity of a strained layer in the DFT code, 2 runs (20 atoms): 101 to 129 s each on 16 vCPUs (Intel Xeon).", "r²SCAN, HSE06, dielectric-dependent hybrid and spin–orbit levels of a strained layer in the DFT code, 2 runs (20 atoms): 101 to 190 s each on 16 vCPUs (AMD EPYC, Intel Xeon).", "r²SCAN relaxation of the superlattice (120 atoms): 298 s on 16 vCPUs (Intel Xeon)."]}